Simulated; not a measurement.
{"step": "MoCl4* + SiCl3* → MoCl3* + SiCl4*", "face": "Mo₃Si(110)", "about": "Part of a network of reactions for the thermal atomic layer deposition of Mo3Si on itself. The slab was cut from the crystal at rev-vdW-DF2's lattice (a = 4.891 Å), and is 6.7 Å thick, with its lowest 44% of atoms held and Si outermost. In rev-vdW-DF2 it had the lowest surface energy of 15 endings of 5 low-index faces that aren't polar, each in its smallest cell, at chemical potentials midway between those of the film's equilibria with its two neighbouring solids. In rev-vdW-DF2's tests of this slab with Cl, CO and an adatom, a finer k-mesh than the energies' moved an energy of adsorption by up to 0.008 eV (0.5%), a wider cell (where the site was the same) by 0.005 eV (0.3%), and more held layers by 0.05 eV (3.1%), where the percentages are of those energies' mean size.", "method": "Plane-wave PAW DFT in our DFT code. rev-vdW-DF2 made the structures and vibrations, from starts that learned potentials proposed, and r²SCAN+rVV10, optB88-vdW and RPBE are single points on those structures. optB88-vdW is close kin to rev-vdW-DF2, so their agreement shows little, and RPBE has no dispersion, so it binds large fragments too weakly. A star marks what is adsorbed. Each fragment is alone in its cell on a clean face, where a film that grows is crowded and rough. Energies are electronic, with no zero-point energy unless they say so. The slab is Mo48Si24, with its lowest 32 atoms held, in a cell of 1.35 nm² by 25 Å, with a dipole correction. Its k-mesh is 2×2 shifted for structures and 3×3 shifted for energies, which are extrapolated from a Gaussian smearing of 0.2 eV. Each energy had a search for lower electronic states. rev-vdW-DF2's also tested for a magnet, and the other methods have spin only where it found one. Wavenumbers are with the slab held still, so by the reduced mass the stretch of a bond to one of its atoms is too low, by up to about half where that atom is much the lighter. Reactants and products are each at their lowest found, and apart, from runs that aren't among those timed here. For a metal complex that any cycle doses, a whole silane, H2, O2, O3 and N2O, that is only among the forms in which it lands from the gas. Atoms count as bonded within 1.22 times the sum of their covalent radii plus 0.1 Å, and hollows of different stacking aren't told apart.", "search": "The learned potential PET-MAD began 18 scans and 40 guesses with the bonds half made, and refined the lowest, which it also tried at 24 other places. Another learned potential climbed from 32 copies of the lowest tops. DFT tried 1 of the lowest paths, and a lower one may exist. Moves between sites and conformers are taken to be faster than the step. One calculator jumped between all these structures, which is the likely cause of any warning on its trajectory's energy.", "known_errors": ["Against 15 barriers of small molecules on Ru, Rh, Ir and NiAl, derived from measurements (three are those of functionals that match molecular beams, one of them RPBE), the mean absolute error was 0.41 eV (46% of the mean size) in rev-vdW-DF2, 0.50 (55%) in r²SCAN+rVV10, 0.35 (39%) in optB88-vdW and 0.16 (18%) in RPBE. On average rev-vdW-DF2 put the 7 from the gas 0.56 eV (77%) too low, the 5 splittings on the surface 0.29 eV (31%) too low and the 3 recombinations 0.28 eV (22%) too high. In rev-vdW-DF2, 29 differences between them of over 0.2 eV (0.87 on average) were 58% off, and 86% had the right sign. So rev-vdW-DF2 missed our pass mark (0.2 eV and 25%, with differences under 50% off and 85% right in sign). RPBE met it. Trends between faces are barely tested. No measured case had a halogen, a precursor or a large ligand, or was on Mo or a silicide.", "In all 26 whole reactions that were checked against tabulated enthalpies (of metal halides, carbonyls and RuO₄), all four methods put the way from the gaseous precursor to the film too far uphill, by a mean 1.6 to 1.9 eV a molecule (47% to 57% of the mean size). Their spread doesn't show this error, and how it's shared among the steps is unknown.", "A random 162 steps were searched again on PET-MAD alone, about three times as hard and from another seed. In rev-vdW-DF2 its top was over 0.1 eV lower (about 14% of a typical barrier) in 24, and that much higher in 11. Only 10 of the lower ones were converged saddles that lead to the products, and those were at most 0.5 eV lower.", "As a test of the program alone, VASP made r²SCAN+rVV10 single points on the same structures for 1099 steps of smaller fragments without spin. Its barriers differed from our DFT code's by a mean 0.004 eV (0.6% of their mean size), and by at most 0.03."], "outcome": "The top is a saddle that was converged on DFT's forces, with a negative curvature along its mode. DFT relaxations from its two sides gave the structures before and after it. Those could stop at 0.05 eV/Å, so either may be a shelf and no true minimum.", "top_above_the_reactants_eV": {"rev-vdW-DF2": 1.13, "r²SCAN+rVV10": 1.2, "optB88-vdW": 1.07, "RPBE": 1.4, "range": "0.33 eV, 27% of their mean size (0.13 eV without RPBE)"}, "reaction_energy_eV": {"rev-vdW-DF2": 0.75, "r²SCAN+rVV10": 0.57, "optB88-vdW": 0.74, "RPBE": 0.35, "range": "0.40 eV, 66% of their mean size (0.18 eV without RPBE)", "signs": "agree"}, "rates": {"about": "By transition-state theory, at kT/h over the highest in free energy of the top and the two sides, with no tunnelling, diffusion or count of equivalent paths. Where two fragments meet, a constant is per site, and is to be multiplied by both coverages. The adsorbate's atoms vibrate harmonically on a rigid slab, with imaginary modes and those under 50 cm⁻¹ raised to that, which understates the entropy of what is loosely bound.", "°C": [200, 300, 400], "forward": {"rev-vdW-DF2_zero_point_change_to_the_top_eV": -0.02, "rev-vdW-DF2_prefactor_over_the_top_at_300_°C_per_s": "5.6e+12", "log10_rate_constant_per_s": {"rev-vdW-DF2": [0.9, 3.0, 4.5], "r²SCAN+rVV10": [0.2, 2.4, 3.9], "optB88-vdW": [1.5, 3.5, 4.9], "RPBE": [-1.9, 0.7, 2.5], "range": [3.4, 2.8, 2.4], "range_without_RPBE": [1.3, 1.1, 1.0]}}, "backward": {"rev-vdW-DF2_zero_point_change_to_the_top_eV": -0.04, "rev-vdW-DF2_prefactor_over_the_top_at_300_°C_per_s": "5.2e+11", "log10_rate_constant_per_s": {"rev-vdW-DF2": [8.1, 8.8, 9.2], "r²SCAN+rVV10": [5.4, 6.5, 7.3], "optB88-vdW": [8.6, 9.1, 9.6], "RPBE": [1.0, 2.9, 4.2], "range": [7.6, 6.2, 5.4], "range_without_RPBE": [3.2, 2.6, 2.3]}}}, "in_rev-vdW-DF2": {"apart": {"MoCl4*": "Mo to 3 Mo and 1 Si; Cl to 1 Si (×2); Cl to 1 Mo (×2)", "SiCl3*": "Si to 1 Mo; Cl to 1 Mo", "MoCl3*": "Mo to 4 Mo and 2 Si; Cl to 1 Mo (×2); Cl to 1 Si", "SiCl4*": "no bond to the slab"}, "along_the_path": {"before": {"eV_against_the_top_on_the_structures_mesh": -0.64, "parting_Mo1–Cl2_Å": 2.52, "forming_Cl2–Si7_Å": 4.1, "bonded": "Mo to 3 Mo and 1 Si; Cl to 1 Si (×2); Cl to 1 Mo (×4); Si to 1 Si"}, "top": {"eV_against_the_top_on_the_structures_mesh": 0.0, "parting_Mo1–Cl2_Å": 2.57, "forming_Cl2–Si7_Å": 2.58, "bonded": "Mo to 2 Mo and 2 Si; Cl to 1 Mo (×4); Cl to 1 Si; Si to 1 Si"}, "after": {"eV_against_the_top_on_the_structures_mesh": -0.21, "parting_Mo1–Cl2_Å": 3.56, "forming_Cl2–Si7_Å": 2.09, "bonded": "Mo to 3 Mo and 2 Si; Cl to 1 Mo (×4); Cl to 1 Si; Si to 1 Si"}}, "at_the_top": {"bonds_to_the_slab_Å": {"Mo1–Mo(s)": [2.36, 3.34], "Mo1–Si(s)": [2.64, 3.06], "Cl3–Mo(s)": [2.65], "Cl4–Si(s)": [2.29], "Cl5–Mo(s)": [2.57], "Cl6–Mo(s)": [2.49], "Si7–Si(s)": [2.39], "Cl9–Mo(s)": [2.7]}, "own_bonds_Å": {"Mo1–Cl2": 2.57, "Mo1–Cl3": 2.5, "Mo1–Cl4": 2.53, "Mo1–Cl5": 2.47, "Cl2–Si7": 2.58, "Si7–Cl8": 2.06, "Si7–Cl9": 2.15}, "bader_charge_e": -1.77, "bader_charges_e": {"Mo1": 0.96, "Cl2": -0.57, "Cl3": -0.56, "Cl4": -0.63, "Cl5": -0.54, "Cl6": -0.58, "Si7": 1.52, "Cl8": -0.69, "Cl9": -0.69}, "work_function_eV": {"clean": 4.7, "with_it": 5.14}, "d_band_centre_of_the_bonded_atoms_when_clean_eV": -0.28, "largest_move_of_a_slab_atom_Å": 0.19, "wavenumbers_cm-1": "156i 48 56 62 80 86 91 98 117 125 132 140 145 148 157 163 177 187 190 210 221 237 246 255 285 424 539", "structure_Å": "Mo1 0.00 0.00 1.64; Cl2 2.24 0.85 2.57; Cl3 1.05 -2.21 2.14; Cl4 -0.64 2.36 2.29; Cl5 -2.43 -0.21 2.06; Cl6 4.32 5.76 2.07; Si7 3.19 3.24 2.30; Cl8 2.72 3.71 4.25; Cl9 5.21 2.51 2.16; Mo(s) -2.58 0.17 -0.48; Mo(s) 0.57 0.43 -0.61; Si(s) -0.99 -1.79 -0.03; Si(s) -1.04 2.40 0.04; Mo(s) 1.41 -2.61 -0.46; Mo(s) 4.53 6.00 -0.40; Si(s) 2.88 3.79 -0.01; Mo(s) 5.38 2.94 -0.50"}}, "notes": ["SiCl4* is taken as it lands from the gas, with no full bond from its Si to the slab. A form with one may be much lower, and may be the one in which it lands on another face.", "Past the top further bonds part, to give MoCl3* + SiCl3* + Cl*, so the path doesn't end at the equation's products, and any backward rate follows only from detailed balance."], "run_times": ["a search for a fragment's poses with the learned potential PET-MAD (77 atoms): 916 s on 16 vCPUs (AMD EPYC).", "a search for a step's saddles with the learned potential PET-MAD (81 atoms): 2,612 s on 16 vCPUs (AMD EPYC).", "rev-vdW-DF2 search for a saddle and its ends in our DFT code, with the learned potential PET-MAD choosing the steps (81 atoms): 663 s on 16 vCPUs (AMD EPYC).", "rev-vdW-DF2 relaxation of a slab in our DFT code (72 atoms): 31 s on 16 vCPUs (AMD EPYC).", "rev-vdW-DF2 single point on a slab in our DFT code, with a search for lower electronic states, 3 runs (72 to 81 atoms): 15 to 475 s each on 16 vCPUs (AMD EPYC).", "r²SCAN+rVV10 single point on a slab in our DFT code, with a search for lower electronic states, 2 runs (72 to 81 atoms): 108 to 234 s each on 16 vCPUs (AMD EPYC).", "optB88-vdW single point on a slab in our DFT code, with a search for lower electronic states, 2 runs (72 to 81 atoms): 43 to 72 s each on 16 vCPUs (AMD EPYC).", "RPBE single point on a slab in our DFT code, with a search for lower electronic states, 2 runs (72 to 81 atoms): 35 to 62 s each on 16 vCPUs (AMD EPYC).", "searches for saddles and their ends with a learned potential, and not DFT (81 atoms): 35 s on one shared H100.", "rev-vdW-DF2 force constants of an adsorbate by finite differences in our DFT code, 2 runs (81 atoms): 548 to 616 s each on 16 vCPUs (AMD EPYC)."]}